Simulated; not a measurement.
{"formula": "Ba4AgBi8", "space_group": "Pmm2", "property": "relaxed structure and formation energy", "method": {"name": "r²SCAN+rVV10", "program": "our DFT code"}, "notes": ["The values with spin–orbit coupling rest on a further run, with no atom moved. All the others leave it out. In our tests on six compounds, our DFT code and VASP differed by 0.01 eV per atom on average in the coupling's effect on the formation energy.", "The hull is built from a list of measured and predicted phases of these elements, in the same method. Most of those were relaxed by a learned potential and then loosely by DFT, which in a few left the potential's cell as it was.", "In our tests the cohesive energies of 22 transition metals missed by 0.4 eV per atom on average, and a compound carries its elements' errors in proportion.", "Without spin–orbit coupling, which lowers free atoms of Tl, Pb, Bi and Po, the cohesive energy is too high.", "A label such as Ba1 counts that element's sites, in the structure's order.", "The formation energy is relative to bcc Ba, fcc Ag and rhombohedral Bi.", "Our list of phases has no other structure of this formula, so none was compared."], "values": {"formation_energy_eV_per_atom": -0.71, "energy_above_hull_meV_per_atom": 44, "cohesive_energy_eV_per_atom": 3.21, "band_gap_eV": 0.0, "states_at_fermi_level_per_eV_per_atom": null, "unenhanced_sommerfeld_coefficient_mJ_per_K2_per_mol_of_atoms": null, "density_g_per_cm3": 8.44, "volume_Å3_per_atom": 35.24, "magnetic_order": "none", "formation_energy_with_spin_orbit_eV_per_atom": -0.723, "band_gap_with_spin_orbit_eV": 0.0, "states_at_fermi_level_with_spin_orbit_per_eV_per_atom": null, "dimensions_of_bonding": 3, "is_polar": true, "nearest_neighbours_Å": {"Ag–Bi": 2.79, "Bi–Bi": 3.12, "Ba–Bi": 3.53, "Ba–Ag": 3.76}, "neighbours": {"Ba1": "10 Bi at 3.61 to 3.95 Å", "Ba2": "10 Bi at 3.53 to 3.66 Å", "Ba3": "10 Bi at 3.59 to 3.86 Å", "Ba4": "4 Ag at 3.76 Å and 10 Bi at 3.76 to 4.31 Å", "Ag": "5 Bi (1 at 2.79, 2 at 2.85 and 2 at 3.02 Å) and 4 Ba at 3.76 Å", "Bi1 and Bi8": "4 Bi at 3.50 Å and 4 Ba at 3.60 to 3.66 Å", "Bi2": "1 Ag at 2.79 Å, 2 Bi at 3.13 Å and 6 Ba (2 at 3.66 and 4 at 3.76 Å)", "Bi3 and Bi7": "2 Bi at 3.12 Å (98° apart) and 6 Ba at 3.59 to 3.95 Å", "Bi4 and Bi6": "2 Ag at 2.85 to 3.02 Å (112 to 117° apart), 4 Bi at 3.49 Å and 4 Ba at 3.61 to 3.94 Å", "Bi5": "2 Bi at 3.13 Å (98° apart) and 6 Ba (4 at 3.53 and 2 at 4.31 Å) [4 more Bi at 3.87 to 4.20 Å]"}, "lowest_mixture_of_other_formulas": [{"formula": "BaBi2", "space_group": "P2_1/m", "share_of_atoms": 0.923, "formation_energy_eV_per_atom": -0.817, "structure_is_by_analogy": true}, {"formula": "Ag", "share_of_atoms": 0.077}], "energy_above_that_mixture_meV_per_atom": 44}, "structure": {"cell": {"a": 4.718, "b": 5.146, "c": 18.866}, "sites": [["Ba", "1a", 0, 0, 0], ["Ba", "1b", 0, 0.5, 0.4845], ["Ba", "1c", 0.5, 0, 0.2022], ["Ba", "1d", 0.5, 0.5, 0.6971], ["Ag", "1a", 0, 0, 0.7706], ["Bi", "1a", 0, 0, 0.3509], ["Bi", "1a", 0, 0, 0.6227], ["Bi", "1b", 0, 0.5, 0.1585], ["Bi", "1b", 0, 0.5, 0.8541], ["Bi", "1c", 0.5, 0, 0.5136], ["Bi", "1c", 0.5, 0, 0.8551], ["Bi", "1d", 0.5, 0.5, 0.0499], ["Bi", "1d", 0.5, 0.5, 0.3376]], "relaxed_in": "r²SCAN+rVV10", "before_relaxation": {"source": "a calculated one from the Alexandria database", "space_group": "Pmm2", "cell": {"a": 4.797, "b": 5.212, "c": 19.017}, "sites": [["Ba", "1a", 0, 0, 0], ["Ba", "1b", 0, 0.5, 0.4826], ["Ba", "1c", 0.5, 0, 0.1995], ["Ba", "1d", 0.5, 0.5, 0.6944], ["Ag", "1a", 0, 0, 0.7674], ["Bi", "1a", 0, 0, 0.3488], ["Bi", "1a", 0, 0, 0.6178], ["Bi", "1b", 0, 0.5, 0.158], ["Bi", "1b", 0, 0.5, 0.8539], ["Bi", "1c", 0.5, 0, 0.5057], ["Bi", "1c", 0.5, 0, 0.8535], ["Bi", "1d", 0.5, 0.5, 0.0478], ["Bi", "1d", 0.5, 0.5, 0.3357]]}}, "notes_on_the_results": {"notes": ["DFT reaches this structure both by itself and after a learned potential has taken the relaxation's first steps. No distortion of lower symmetry was looked for, except any that an order of spins or orbitals brings, so the crystal may be unstable against one.", "No lower state came from starting with parallel or opposed spins.", "No value is given for the states at the Fermi level or the Sommerfeld coefficient, since the k-mesh may be too coarse for them."], "on_the_method": {"known_error": "On compounds with a large volume per atom in our tests, it missed measured formation enthalpies by 0.06 eV per atom and volumes by 1.7% on average. Its competing phases and elements may have used any of our builds. Put on one zero, their energies agreed within 0.13 meV per atom in nine of ten, but about one magnetic run in fifty ended in another state."}}, "run_times": {"relaxation_and_ground_state": ["The learned potential PET-MAD, first guess at the structure, which DFT may not use (13 atoms): 14 s on 4 vCPUs (AMD EPYC).", "Our DFT code, r²SCAN+rVV10 single point, 4 runs (13 atoms): from 19 s (72 k-points, light settings) to 28 s (24 k-points, spin-polarised) on 4 vCPUs (AMD EPYC), summing to 92 s.", "Our DFT code, r²SCAN+rVV10 single point, 7 runs (spin-polarised, light settings): from 14 s (13 atoms, 72 k-points) to 47 s (26 atoms, 50 k-points) on 16 vCPUs (AMD EPYC), summing to 3.2 min.", "Our DFT code, r²SCAN+rVV10 relaxation, 3 runs (13 atoms): from 13 s (32 k-points, 5 steps) to 29 s (84 k-points, 7 steps) on 16 vCPUs (AMD EPYC), summing to 69 s.", "Our DFT code, r²SCAN+rVV10 single point with band energies (13 atoms, 112 k-points, bands at 126 k-points): 38 s on 16 vCPUs (AMD EPYC).", "Our DFT code, r²SCAN+rVV10 single point with density of states (13 atoms, 36 k-points, 288-point k-mesh for the density of states): 23 s on 16 vCPUs (AMD EPYC).", "Our DFT code, r²SCAN+rVV10+SOC single point with density of states (13 atoms, 36 k-points, 288-point k-mesh for the density of states): 62 s on 16 vCPUs (AMD EPYC).", "Together these used 1.8 vCPU-hours."]}}